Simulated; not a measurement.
{"film": "amorphous InGaZnO₄ of low density (5.53 g/cm³)", "defect": "one added H", "method": "Plane-wave PAW DFT in VASP 6.6.1, with the potentials In_d, Ga_d_GW, Zn, O and H, at 450 eV, in a periodic amorphous cell of about 72 metal atoms, made self-consistent at the one k-point (¼, ¼, ¼). Each run begins with a rough one in PBEsol, which in a charged cell gives a BRMIX warning, as it starts from neutral atoms. Every run is a single point at a structure that r²SCAN relaxed in our DFT code, in a cell that a learned potential had quenched. A defect's structure is a minimum from a search about one site. It needn't be the lowest there, nor its charge the stable one. The cell has one defect for about 100 O, and a uniform background cancels any charge. Its O are matched to the perfect film's by the least movement, which also names any vacant site, and a distance from the defect is from the nearest of that site and its H. r²SCAN and LAK are meta-GGAs, and HSE06 is a screened hybrid. A quadrupole coupling, as NMR sees it, is C_Q = eQV_zz/h, where V_zz is the largest principal value in size of the electric field gradient at the nucleus, with the atoms at rest and no spin. η is that tensor's asymmetry, from 0 to 1, and near 1 the sign of C_Q means little. Q is 2.85783 for ²H, −25.58 for ¹⁷O, 772 for ¹¹⁵In, 107 for ⁷¹Ga and 122 for ⁶⁷Zn, in mb (Pyykkö, Mol. Phys. 116, 1328, 2018), the last good to 8%. The cores are frozen, so their polarisation is left out. The atoms described are any H, any hydroxyl's O, the nearest metal to any H on metal and, where electrons are trapped, the nearby metal or pair of metals whose spheres gain most s electrons in r²SCAN. Beside an H, those must also match the metals that hold the electrons in our DFT code. If that leaves no O or no metal, the most changed one is added, which is that within 4 Å whose 1s level the defect moves most, up or down. In, Ga and Zn count as bonded to O within 2.65, 2.35 and 2.5 Å, and to H within 2.45, 2.2 and 2.25, and H to O within 1.3.", "film's_making": "The film is modelled by 8 cubic, periodic and stoichiometric cells of 168 atoms, with no surface and no hydrogen of their own. A learned potential cooled each from a melt, at 10 K/ps from 1,900 to 700 K, in a swollen box that it then released, which left it less dense, with wider voids. r²SCAN relaxed the cells to zero pressure, though a cube keeps a shear stress of about 1 GPa, and aged them: it put a vacancy (neutral, and +2) or a proton at each O, or a hydride beside each metal atom, relaxed, undid that and relaxed again, and kept any form that was over 0.04 eV lower with no O–O or metal–metal bond. A wider search can still find lower ones. A sputtered or ALD film isn't made so, and its structure may differ.", "known_errors": "Against PySCF's r²SCAN with all electrons in 11 small molecules, the gradients at In, Ga and Zn were on average 10 to 12% too small with the usual potentials, and 2 to 4% with semicore ones, which free the next s and p shells. With either they were about 4% too small at O, and 3% too large at H. In four cells of amorphous InGaZnO₄, semicore potentials raised In's by 10%, Ga's by 9% and Zn's by 4%. No value here is corrected for that. In five defects' cells with the usual potentials, a cutoff of 600 eV or four k-points moved an element's in r²SCAN by under 1% on average. No larger cell was tried, and no second code has repeated a film.", "lab_check": "Against seven measured couplings of Zn, Ga and O in crystalline oxides and hydroxides, r²SCAN's median miss was 20%, which misses our bar of 15%, LAK's 20% and HSE06's 18%. r²SCAN's were 20 to 26% too small at three Ga, 43% at the one Zn, and up to 17% too large at three O. With semicore potentials, which we tried afterwards, its median miss was 18%. We found none at In or H, or in a film.", "series": "Quadrupole couplings: added H atoms in amorphous InGaZnO₄ of low density (5.53 g/cm³)", "cell": {"name": "cell 8, site 85", "atoms_with_no_defect": "In24 Ga24 Zn24 O96", "side_Å": 13.19, "film's_density_g/cm³": 5.53}, "charge": "+1", "hydrogen_is": "a hydroxyl", "atoms_within_4_Å_of_the_defect_or_described_below,_by_their_numbers_in_this_cell,_xyz_in_Å": "H 168: 0.00 0.00 0.00; O 85: 0.37 -0.14 -0.90; O 137: -1.16 0.17 1.75; In 15: -0.18 -2.23 -1.26; In 21: -0.31 1.59 -2.08; O 125: -1.50 2.28 -0.15; O 136: -2.07 -1.77 -0.26; Zn 57: 2.57 0.37 -1.04; Ga 41: -2.70 -0.70 1.16; Ga 28: -0.33 -1.16 2.80; O 131: 1.82 2.08 -1.50; O 72: 1.65 -2.74 -0.25; O 119: 1.52 -1.28 2.53; In 5: -0.86 2.37 2.13; O 117: 3.24 -0.03 0.72; O 164: 0.79 1.53 3.20; O 128: -2.57 1.12 -2.35; Zn 69: 2.92 -1.98 1.00; In 16: 2.63 1.00 2.39; O 162: -1.10 -2.74 2.26; Ga 44: -3.20 1.88 -0.72; O 150: -1.59 -1.65 -3.03; O 80: -3.82 0.25 -0.01; In 12: -3.31 -0.97 -1.94; Zn 56: 1.84 3.52 -0.06; O 153: 0.42 0.83 -3.88", "about_this_form": ["A wider search in r²SCAN has since found a lower form at this site and charge."], "nuclei": [{"nucleus": "²H of atom 168", "is": "a hydroxyl's H", "neighbours_(and_how_many_O_each_metal_has)": "nearest O at 0.981 and 2.11 Å; its O has In at 2.19 Å (6 O), In at 2.20 Å (6 O), Zn at 2.27 Å (4 O)", "C_Q_MHz": {"r²SCAN": 0.252, "LAK": 0.251, "HSE06": 0.252}, "η": {"r²SCAN": 0.05, "LAK": 0.05, "HSE06": 0.05}}, {"nucleus": "¹⁷O of atom 85", "is": "a hydroxyl's O", "neighbours_(and_how_many_O_each_metal_has)": "In at 2.19 Å (6 O), In at 2.20 Å (6 O), Zn at 2.27 Å (4 O); H at 0.981 Å", "from_the_defect_Å": 0.98, "in_the_perfect_film": "Zn at 1.96 Å (4 O), In at 2.05 Å (6 O), In at 2.07 Å (6 O)", "moved_from_there_Å": 0.31, "in_the_perfect_film_in_r²SCAN": {"C_Q_MHz": 5.06, "η": 0.41}, "C_Q_MHz": {"r²SCAN": -5.54, "LAK": -5.87, "HSE06": -5.51}, "η": {"r²SCAN": 0.49, "LAK": 0.42, "HSE06": 0.54}}, {"nucleus": "⁶⁷Zn of atom 57", "is": "the most changed metal within 4 Å", "neighbours": "O at 1.92, 1.92, 1.92 and 2.27 Å; nearest metal Ga at 3.09 Å", "from_the_defect_Å": 2.8, "in_the_perfect_film": "O at 1.95, 1.96, 1.98 and 1.99 Å; nearest metal Zn at 3.07 Å", "moved_from_there_Å": 0.21, "in_the_perfect_film_in_r²SCAN": {"C_Q_MHz": -14.0, "η": 0.78}, "C_Q_MHz": {"r²SCAN": 32.4, "LAK": 33.2, "HSE06": 33.1}, "η": {"r²SCAN": 0.19, "LAK": 0.2, "HSE06": 0.19}}], "other_atoms_within_4_Å": {"columns": "the atom (and its neighbours), its distance from the defect in Å, C_Q in MHz in the perfect film in r²SCAN, the same here in r²SCAN, LAK and HSE06, and η here in r²SCAN", "rows": ["O 137 (InGa2) 2.11 5.82 4.37 4.02 4.60 0.09", "In 15 (6 O) 2.57 -204 -109 -107 -113 0.73", "In 21 (6 O) 2.64 -311 188 186 200 0.96", "O 125 (In3Ga) 2.73 -2.58 -2.43 -2.41 -2.44 0.18", "O 136 (In2Ga2) 2.74 2.56 2.52 2.47 -2.53 0.93", "Ga 41 (4 O) 3.02 19.0 18.9 18.8 19.6 0.72", "Ga 28 (4 O) 3.05 11.5 -10.7 -10.7 -11.2 0.55", "O 131 (InGaZn2) 3.15 -2.73 -2.22 -2.15 -2.30 0.55", "O 72 (InGaZn) 3.21 4.43 4.89 4.54 5.13 0.35", "O 119 (InGa2Zn) 3.22 4.03 3.92 3.69 4.09 0.21", "In 5 (6 O) 3.30 -188 -218 -217 -234 0.40", "O 117 (InZn3) 3.32 3.05 3.09 2.87 3.21 0.83", "O 164 (In2Ga) 3.64 6.87 6.87 6.53 7.09 0.15", "O 128 (In2Ga2) 3.66 1.69 1.55 1.51 1.53 0.39", "Zn 69 (5 O) 3.67 -15.2 -12.1 -12.4 -12.5 0.61", "In 16 (5 O) 3.69 -278 -255 -253 -269 0.92", "O 162 (GaZn2) 3.72 5.44 5.40 5.15 5.52 0.69", "Ga 44 (4 O) 3.78 -23.4 -24.7 -24.7 -25.9 0.50", "O 150 (In3Zn) 3.80 -2.03 -1.44 -1.23 -1.67 0.30", "O 80 (InGa2Zn) 3.83 -1.20 -1.20 -1.10 -1.29 0.41", "In 12 (6 O) 3.96 -155 -161 -158 -170 0.48", "Zn 56 (4 O) 3.97 22.9 23.4 23.7 23.7 0.71", "O 153 (In2Zn) 3.99 4.11 3.91 3.59 4.14 0.78"]}, "run_times": ["r²SCAN ground state, with core levels and field gradients, in VASP, 2 runs (168 to 169 atoms): 633 to 925 s each on 16 vCPUs (AMD EPYC).", "LAK ground state, with core levels and field gradients, in VASP (169 atoms): 767 s on 16 vCPUs (Intel Xeon).", "HSE06 ground state, with core levels and field gradients, in VASP (169 atoms): 3,585 s on 16 vCPUs (AMD EPYC)."]}